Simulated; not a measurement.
{"formula": "Ta2FePtSn2", "space_group": "I-42d", "property": "point defect", "of": {"defect": "C on Sn's site"}, "method": {"name": "r²SCAN supercell at one k-point, searched from several starting structures in PBEsol, corrected for its size, and set against HSE06's band edges", "program": "VASP 6.6.1, with our DFT code for the band edges and the permittivity, and pydefect 0.10.1 for the correction"}, "notes": ["Charges from +4 to −4 were calculated, in a supercell of 60 atoms whose images lie 11.4 Å apart. There, at one mean-value k-point, away from Γ, VASP relaxed 34 defect structures with PBEsol, and then, with r²SCAN, the best at each charge that the defect held. A relaxation stops, often at its first step in the second functional, once it is predicted to gain under 4 meV more in the first or 8 meV in the second, and that gain is counted. One that runs out of steps may have up to 50 meV left. The size correction (after Kumagai and Oba) uses a static permittivity of 31 to 32 by axis.", "The band edges are HSE06's, by our DFT code, 1.4 eV apart. Aligned by the mean electrostatic potential, HSE06's valence-band top lies 0.26 eV below r²SCAN's, and its conduction-band bottom 0.13 eV above r²SCAN's, whose gap is 1.01 eV with the supercell's settings. These values leave out spin–orbit coupling, which narrows the ground state's gap by 0.05 eV. Unless it is said below, a deep level stays put while those edges move, so its depth changes by that edge's shift.", "This method has missed carriers that trap themselves on low-spin Co in its oxides, so it may miss one on Fe and Pt here, and a level near a band edge may in truth be deeper.", "Each charge's spin was chosen at a k-point that splits degenerate levels, and in PBEsol unless another came close there, so a higher one may be the true one. An electron that might trap itself beside it wasn't sought. Only the nearest neighbours are listed, so longer bonds may be left out.", "The remaining notes are on the crystal's structure and ground state.", "r²SCAN puts the magnetic metals Cr, Fe and Co too low in energy beside many of their compounds, so one that has been made can seem unstable, most of all where that element is among its competing phases.", "In an intermetallic compound, boride, carbide or silicide of a transition metal, the gap in r²SCAN can be too wide as well as too narrow."], "caution": "Some of these results are doubtful; see the notes after them.", "values": {"stable_charges": null, "transition_levels": null, "formation_energy_with_fermi_level_at_valence_band_top_eV": null, "formation_energy_with_fermi_level_in_mid_gap_eV": null}, "structure": {"cell": {"a": 6.107, "c": 12.094}, "sites": [["Ta", "8d", 0.2348, 0.25, 0.125], ["Fe", "4a", 0, 0, 0], ["Pt", "4b", 0, 0, 0.5], ["Sn", "8d", 0.7638, 0.25, 0.125]], "relaxed_in": "r²SCAN", "starting_structure": "a calculated one from the Open Quantum Materials Database"}, "ground_state": {"method": "r²SCAN", "program": "our DFT code", "energy_above_hull_meV_per_atom": 9, "magnetic_order": "none"}, "notes_on_the_results": {"notes": ["The defect's levels aren't settled, since the search for a trapped hole found only one that is spread over many atoms, whose depth this method can't give.", "What follows is what came out all the same, and none of it is settled. As the Fermi level rises through the gap, the defect's charge goes from +2 to 0, then −4. (+2/0) isn't settled: at a charge of +1, a further electron may well be held like the one before it, but this method can't show by how much. Whatever that state's energy, the charges +2 and 0 cross 0.25 eV above the valence-band top and 1.15 eV below the conduction-band bottom. The charge of 0 may not be stable at all, since the state at a charge of +1 may lie lower. (0/−4) lies 0.90 eV above the valence-band top and 0.50 eV below the conduction-band bottom. It takes more than one electron at once (negative U), and there the charge −1 lies 0.22 eV higher, −2 lies 0.47 eV higher and −3 lies 0.01 eV higher. At a charge of +2 the hole has a wide orbital made of the band's own states, so that hole's energy is counted from the valence-band top, and moves with it from r²SCAN to HSE06.", "At a charge of 0, it has 2 Fe at 1.93 Å and 5 Ta at 2.22 to 3.05 Å, where Sn had 2 Fe at 2.59 Å, 2 Pt at 2.69 Å and 5 Ta at 2.88 to 3.05 Å (of which 2 Pt are now 3.18 Å away), and lies 0.7 Å off the site. At a charge of +2, with two unpaired electrons and 53% of the atoms' spin on five Fe, it has 2 Fe at 1.86 Å and 5 Ta at 2.20 to 3.12 Å, where Sn had 2 Fe at 2.59 Å, 2 Pt at 2.69 Å and 5 Ta at 2.88 to 3.05 Å (of which 2 Pt are now 3.21 Å away), and lies 0.8 Å off the site. At a charge of −4, it has 1 Fe at 1.91 Å and 3 Ta at 2.07 Å, where Sn had 2 Fe at 2.59 Å, 2 Pt at 2.69 Å and 5 Ta at 2.88 to 3.05 Å (of which 2 Ta are now 3.64 to 4.32 Å away, 1 Fe is now 3.19 Å away and 2 Pt are now 3.15 to 4.07 Å away), and lies 1.6 Å off the site, and one Ta atom has moved 1.2 Å towards the defect's site.", "At a charge of −2 it can rearrange, but the best such structure that was found misses being stable by 0.47 eV where it comes nearest: it has 3 Ta at 2.15 to 2.48 Å, 2 Fe at 2.24 to 2.31 Å and 1 Pt at 2.81 Å, where Sn had 2 Fe at 2.59 Å, 2 Pt at 2.69 Å and 5 Ta at 2.88 to 3.05 Å (of which 2 Ta are now 3.68 to 3.76 Å away and 1 Pt is now 3.84 Å away), and lies 1.2 Å off the site.", "Formation energy, not settled: 6.19 eV with the Fermi level in mid-gap (5.69 eV at the valence-band top and 4.20 eV at the conduction-band bottom), under the conditions of growth that favour the defect most, with chemical potentials, counted from the elements at 0 K, of −1.68 eV for C and 0.00 eV for Sn, in equilibrium with elemental Sn, solid Ta₄Pt₅Sn₅ from OQMD, solid Ta₂C from the Materials Project and solid TaFe₂ from the Materials Project.", "At a charge of −4 the defect can capture a hole from the valence-band top, which frees 0.90 eV. Its luminescence isn't settled, since its levels aren't, so these numbers are only for information. The atoms then move, by 1.3 amu^½ Å in mass-weighted distance, and give 0.05 eV to phonons, so the emission peaks at 0.85 eV. Of that relaxation, 0.02 eV is the correction for the cell's size, mostly for the ions' polarisation beyond it. The motion and its forces are only those within the cell. They relax too little within the cell for the phonons' energy to be told from noise, but by a classical estimate the band is 0.12 eV wide at half its height at 300 K. As it came, that energy is 35 meV, for a Huang–Rhys factor of 1.4, which is only for information. The two states' parabolas cross 3.6 eV up, which is the classical barrier to capture without light. Any error in HSE06's gap passes into these energies. This capture is at the level (−3/−4), 0.90 eV above the valence-band top and 0.51 eV below the conduction-band bottom. That isn't among the levels above, since the state at a charge of −3 misses being stable by 0.01 eV where it comes nearest. In that state, with one unpaired electron and 40% of the atoms' spin on two Fe, it has 1 Fe at 1.90 Å and 3 Ta at 2.08 Å, where Sn had 2 Fe at 2.59 Å, 2 Pt at 2.69 Å and 5 Ta at 2.88 to 3.05 Å (of which 2 Ta are now 3.61 to 4.35 Å away, 1 Fe is now 3.19 Å away and 2 Pt are now 3.17 to 4.07 Å away), and lies 1.6 Å off the site, and one Ta atom has moved 1.2 Å towards the defect's site.", "These further numbers aren't settled. A state at a charge of +1 isn't counted, since a carrier might trap itself more deeply. If it is counted, then by r²SCAN's own states, at +4, +3, +2, +1, 0, −1, −2, −3 and −4, the metastable (+2/+1) lies 0.33 eV above the valence-band top. A carrier in a wide orbital is counted from its band edge there, and moves with it from r²SCAN to HSE06. The energy of so spread a hole depends on the cell. At its one k-point, the perfect crystal's highest filled level lies 0.23 eV below the valence-band top.", "The remaining notes are on the crystal's structure and ground state.", "The crystal lies 9 meV per atom above another structure of this formula, one from our own calculations in space group R3m."], "on_the_method": {"known_error": "This sort of defect wasn't checked systematically, but donors' levels deeper than 0.1 eV were 0.4 eV from measured ones on average, and anion vacancies' 0.6 eV; formation energies were 0.5 eV off for Schottky and Frenkel pairs, nearly all in halides, and a like calculation of neutral oxygen vacancies was 0.8 eV off."}}, "run_times": {"this_property": ["Our DFT code, r²SCAN single point (12 atoms, 75 k-points): 12 s on 4 vCPUs (AMD EPYC).", "Our DFT code, HSE06 single point with band energies (12 atoms, 75 k-points, bands at 3 k-points): 88 s on 16 vCPUs (AMD EPYC).", "Our DFT code, r²SCAN single point with band energies (12 atoms, 75 k-points, bands at 4 k-points): 9 s on 4 vCPUs (AMD EPYC).", "Our DFT code, r²SCAN DFPT Γ-point phonons, permittivity and Born charges with their ground state (12 atoms, 5×5×5 k-mesh, further k-points of its own for the field's response): 99 s on 16 vCPUs (AMD EPYC).", "pydefect, finite-size charge corrections, 42 runs: 2 to 3 s each on 4 vCPUs, summing to 91 s.", "Its runs, timed or not, include those on the perfect crystal, and any on an element, but not those behind its hull of competing phases."]}}